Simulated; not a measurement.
{"formula": "Mg2Ir2Zn", "space_group": "Immm", "property": "plasma frequency and Fermi velocity", "method": {"name": "r²SCAN", "program": "The DFT code and BoltzTraP2 26.3.1", "known_error": "In our tests on 28 metals, its plasma frequencies missed the measured ones by 13% in the median and were mostly too high, most of all in the magnets Fe and FeSn, at 1.7 and 2.6 times the measured."}, "notes": ["BoltzTraP2 interpolated the bands from 1404 irreducible k-points. The sums over the Fermi surface are at 300 K, without spin–orbit coupling. The plasma frequency is Drude's, unscreened. All electrons are taken to have one mean free path λ, which isn't calculated. Correlations that make electrons heavier are left out.", "These are the figures of the magnetic order that is given, and can change much with that order."], "caution": "The crystal's structure or ground state is in some doubt; see the notes after the results.", "structure": {"cell": {"a": 4.111, "b": 5.311, "c": 7.735}, "sites": [["Mg", "4i", 0, 0, 0.3035], ["Ir", "4g", 0, 0.2677, 0], ["Zn", "2b", 0, 0.5, 0.5]], "relaxed_in": "r²SCAN", "starting_structure": "a calculated one from the Alexandria database"}, "values": {"plasma_frequency_eV": 4.56, "rms_fermi_velocity_1e5_m_per_s": 5.65, "resistivity_times_mean_free_path_1e-16_ohm_m2": 14.9, "lowest_plasma_frequency_eV": 2.03, "highest_plasma_frequency_eV": 5.59, "resistivity_times_mean_free_path_along_best_axis_1e-16_ohm_m2": 10.3, "resistivity_times_mean_free_path_along_worst_axis_1e-16_ohm_m2": 52.5}, "ground_state": {"method": "r²SCAN", "program": "dft", "energy_above_hull_meV_per_atom": 75, "magnetic_order": "antiferromagnetic", "kind_of_order_is_decided_in_this_method": false}, "notes_on_the_results": {"notes": ["The plasma frequency is 5.59 eV along b, 5.18 along a and 2.03 along c, with a root mean square of 4.56. On their own k-mesh, these sums have 0.42 states per eV and atom at the Fermi level.", "The resistivity times λ is 10.3 × 10⁻¹⁶ Ω m² along b, 11.7 along a and 52.5 along c, with a harmonic mean of 14.9.", "The remaining notes are on the crystal's structure and ground state.", "The magnetic order is undecided, since the lowest states are too close to rank with confidence. DFT often gives a metal weak moments that the real one lacks, so this one's may not be real.", "The moments vanish in a run with spin–orbit coupling, so the magnetic order that is given may exist only without it."]}, "run_times": {"this_property": ["r²SCAN single point with band energies, 8 runs (10 atoms, 576 k-points, spin-polarised): from 16 s (bands at 320 k-points) to 55 s (bands at 539 k-points) on 16 vCPUs, summing to 4.3 min.", "BoltzTraP2, band interpolation and Boltzmann transport, 4 runs (10 atoms): from 12 s (16 bands, 90 irreducible k-points) to 17 s (18 bands, 1,404 irreducible k-points) on 4 vCPUs (AMD EPYC), summing to 57 s.", "Together these used 73 vCPU-minutes."]}}